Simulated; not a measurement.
{"step": "HN(CH3)2* → N(CH3)2* + H*", "face": "Al₃Ti(110)", "about": "Part of a network of reactions for the thermal atomic layer deposition of Al3Ti on itself. The slab was cut from the crystal at rev-vdW-DF2's lattice (a = 3.833, c = 8.610 Å), and is 8.1 Å thick, with its lowest 57% of atoms held and Al outermost. In rev-vdW-DF2 it had the lowest surface energy of 23 endings of 9 low-index faces that aren't polar, each in its smallest cell, at chemical potentials midway between those of the film's equilibria with its two neighbouring solids. In rev-vdW-DF2's tests of this slab with Cl, CO and an adatom, a finer k-mesh than the energies' moved an energy of adsorption by up to 0.03 eV (1.9%), a wider cell (where the site was the same) by 0.007 eV (0.5%), and more held layers by 0.07 eV (4.5%), where the percentages are of those energies' mean size.", "method": "Plane-wave PAW DFT in our DFT code. rev-vdW-DF2 made the structures and vibrations, from starts that learned potentials proposed, and r²SCAN+rVV10, optB88-vdW and RPBE are single points on those structures. optB88-vdW is close kin to rev-vdW-DF2, so their agreement shows little, and RPBE has no dispersion, so it binds large fragments too weakly. A star marks what is adsorbed. Each fragment is alone in its cell on a clean face, where a film that grows is crowded and rough. Energies are electronic, with no zero-point energy unless they say so. The slab is Al66Ti18, with its lowest 48 atoms held, in a cell of 1.40 nm² by 25 Å, with a dipole correction. Its k-mesh is 2×2 shifted for structures and 3×3 shifted for energies, which are extrapolated from a Gaussian smearing of 0.2 eV. Each energy had a search for lower electronic states. rev-vdW-DF2's also tested for a magnet, and the other methods have spin only where it found one. Wavenumbers are with the slab held still, so by the reduced mass the stretch of a bond to one of its atoms is too low, by up to about half where that atom is much the lighter. Reactants and products are each at their lowest found, and apart, from runs that aren't among those timed here. Free molecules and solids were relaxed in rev-vdW-DF2 too, in cells and meshes of their own, and each method has one cutoff for them and the slab. Atoms count as bonded within 1.22 times the sum of their covalent radii plus 0.1 Å, and hollows of different stacking aren't told apart.", "search": "The learned potential PET-MAD began 18 scans and 40 guesses with the bonds half made, and refined the lowest, which it also tried at 24 other places. Another learned potential climbed from 32 copies of the lowest tops. DFT tried 3 of the lowest paths, and a lower one may exist. Moves between sites and conformers are taken to be faster than the step. One calculator jumped between all these structures, which is the likely cause of any warning on its trajectory's energy.", "known_errors": ["Against 15 barriers of small molecules on Ru, Rh, Ir and NiAl, derived from measurements (three are those of functionals that match molecular beams, one of them RPBE), the mean absolute error was 0.41 eV (46% of the mean size) in rev-vdW-DF2, 0.50 (55%) in r²SCAN+rVV10, 0.35 (39%) in optB88-vdW and 0.16 (18%) in RPBE. On average rev-vdW-DF2 put the 7 from the gas 0.56 eV (77%) too low, the 5 splittings on the surface 0.29 eV (31%) too low and the 3 recombinations 0.28 eV (22%) too high. In rev-vdW-DF2, 29 differences between them of over 0.2 eV (0.87 on average) were 58% off, and 86% had the right sign. So rev-vdW-DF2 missed our pass mark (0.2 eV and 25%, with differences under 50% off and 85% right in sign). RPBE met it. Trends between faces are barely tested. No measured case had a halogen, a precursor or a large ligand, or was on Mo or a silicide.", "A random 162 steps were searched again on PET-MAD alone, about three times as hard and from another seed. In rev-vdW-DF2 its top was over 0.1 eV lower (about 14% of a typical barrier) in 24, and that much higher in 11. Only 10 of the lower ones were converged saddles that lead to the products, and those were at most 0.5 eV lower.", "As a test of the program alone, VASP made r²SCAN+rVV10 single points on the same structures for 1099 steps of smaller fragments without spin. Its barriers differed from our DFT code's by a mean 0.004 eV (0.6% of their mean size), and by at most 0.03."], "outcome": "The top is a saddle that was converged on DFT's forces, with a negative curvature along its mode. DFT relaxations from its two sides gave the structures before and after it. Those could stop at 0.05 eV/Å, so either may be a shelf and no true minimum.", "top_above_the_reactants_eV": {"rev-vdW-DF2": 1.17, "r²SCAN+rVV10": 1.28, "optB88-vdW": 1.16, "RPBE": 1.27, "range": "0.12 eV, 10% of their mean size (0.12 eV without RPBE)"}, "top_above_the_free_molecule_eV": {"rev-vdW-DF2": 0.03, "r²SCAN+rVV10": 0.04, "optB88-vdW": -0.01, "RPBE": 0.76, "range": "0.77 eV, 367% of their mean size (0.05 eV without RPBE)", "signs": "too near zero to tell"}, "reaction_energy_eV": {"rev-vdW-DF2": -0.15, "r²SCAN+rVV10": -0.11, "optB88-vdW": -0.18, "RPBE": 0.12, "range": "0.30 eV, 214% of their mean size (0.07 eV without RPBE)", "signs": "differ, but only by RPBE's"}, "rates": {"about": "By transition-state theory, at kT/h over the highest in free energy of the top and the two sides, with no tunnelling, diffusion or count of equivalent paths. Where two fragments meet, a constant is per site, and is to be multiplied by both coverages. The adsorbate's atoms vibrate harmonically on a rigid slab, with imaginary modes and those under 50 cm⁻¹ raised to that, which understates the entropy of what is loosely bound.", "°C": [200, 300, 400], "forward": {"rev-vdW-DF2_zero_point_change_to_the_top_eV": -0.26, "rev-vdW-DF2_prefactor_over_the_top_at_300_°C_per_s": "7.7e+12", "log10_rate_constant_per_s": {"rev-vdW-DF2": [3.1, 4.9, 6.2], "r²SCAN+rVV10": [2.0, 4.0, 5.4], "optB88-vdW": [3.1, 4.9, 6.2], "RPBE": [2.0, 4.0, 5.4], "range": [1.1, 0.9, 0.8], "range_without_RPBE": [1.1, 0.9, 0.8]}}, "backward": {"rev-vdW-DF2_zero_point_change_to_the_top_eV": -0.08, "rev-vdW-DF2_prefactor_over_the_top_at_300_°C_per_s": "6.4e+13", "log10_rate_constant_per_s": {"rev-vdW-DF2": [0.6, 3.0, 4.7], "r²SCAN+rVV10": [-0.2, 2.3, 4.1], "optB88-vdW": [0.3, 2.7, 4.4], "RPBE": [2.3, 4.4, 5.9], "range": [2.5, 2.1, 1.8], "range_without_RPBE": [0.8, 0.7, 0.6]}}, "from_the_gas": {"about": "Of an ideal gas that is trapped at every collision, and then either leaves or takes this step, on 15 sites a nm².", "collisions_per_site_and_s_at_10_Pa": [12000.0, 11000.0, 10000.0], "log10_chance_per_collision": {"rev-vdW-DF2": [-2.5, -2.6, -2.6], "r²SCAN+rVV10": [-2.6, -2.7, -2.7], "optB88-vdW": [-2.1, -2.3, -2.4], "RPBE": [-10.3, -9.0, -8.1], "range": [8.2, 6.7, 5.7], "range_without_RPBE": [0.5, 0.4, 0.3]}}}, "in_rev-vdW-DF2": {"apart": {"HN(CH3)2*": "N to 1 Al", "N(CH3)2*": "N to 2 Al", "H*": "H to 2 Al and 1 Ti"}, "along_the_path": {"before": {"eV_against_the_top_on_the_structures_mesh": -1.16, "parting_N5–H6_Å": 1.03, "bonded": "N to 1 Al"}, "top": {"eV_against_the_top_on_the_structures_mesh": 0.0, "parting_N5–H6_Å": 1.57, "bonded": "N to 1 Al; H to 2 Al"}, "after": {"eV_against_the_top_on_the_structures_mesh": -1.43, "parting_N5–H6_Å": 2.16, "bonded": "N to 2 Al; H to 2 Al and 1 Ti"}}, "at_the_top": {"bonds_to_the_slab_Å": {"N5–Al(s)": [1.93], "H6–Al(s)": [1.93, 2.0]}, "own_bonds_Å": {"C1–N5": 1.45, "N5–C7": 1.46}, "bader_charge_e": -1.03, "bader_charges_e": {"C1": 0.33, "N5": -1.24, "C7": 0.32}, "work_function_eV": {"clean": 4.3, "with_it": 3.99}, "largest_move_of_a_slab_atom_Å": 0.21, "wavenumbers_cm-1": "1140i 58 85 98 174 196 215 248 291 483 837 903 973 1036 1070 1118 1154 1213 1381 1406 1411 1423 1433 1451 2869 2874 2918 2925 2949 2959", "structure_Å": "C1 0.00 0.00 2.73; H2 0.66 0.44 3.50; H3 -0.34 0.80 2.05; H4 -0.89 -0.41 3.24; N5 0.70 -1.02 1.97; H6 1.74 -0.45 0.94; C7 1.33 -2.03 2.80; H8 2.02 -2.65 2.20; H9 1.90 -1.57 3.62; H10 0.58 -2.72 3.24; Al(s) 0.19 -1.44 0.16; Al(s) 3.10 -1.35 -0.09"}}, "notes": ["No barrier was sought between the gas and its adsorbed state."], "run_times": ["a search for a fragment's poses with the learned potential PET-MAD (94 atoms): 610 s on 16 vCPUs (Intel Xeon).", "a search for a step's saddles with the learned potential PET-MAD (94 atoms): 765 s on 16 vCPUs (AMD EPYC).", "rev-vdW-DF2 search for a saddle and its ends in our DFT code, with the learned potential PET-MAD choosing the steps, 2 runs (94 atoms): 377 to 469 s each on 16 vCPUs (AMD EPYC).", "rev-vdW-DF2 relaxation of a slab in our DFT code (84 atoms): 22 s on 16 vCPUs (AMD EPYC).", "rev-vdW-DF2 single point on a slab in our DFT code, with a search for lower electronic states, 3 runs (84 to 94 atoms): 16 to 228 s each on 16 vCPUs (AMD EPYC).", "r²SCAN+rVV10 single point on a slab in our DFT code, with a search for lower electronic states, 2 runs (84 to 94 atoms): 87 to 104 s each on 16 vCPUs (AMD EPYC).", "optB88-vdW single point on a slab in our DFT code, with a search for lower electronic states, 2 runs (84 to 94 atoms): 23 to 61 s each on 16 vCPUs (AMD EPYC, Intel Xeon).", "RPBE single point on a slab in our DFT code, with a search for lower electronic states, 2 runs (84 to 94 atoms): 21 to 82 s each on 16 vCPUs (AMD EPYC, Intel Xeon).", "searches for saddles and their ends with a learned potential, and not DFT (94 atoms): 27 s on one shared H100.", "rev-vdW-DF2 force constants of an adsorbate by finite differences in our DFT code, 2 runs (94 atoms): 281 to 300 s each on 16 vCPUs (AMD EPYC)."]}